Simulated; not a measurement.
{"formula": "NaTlCuBr3", "space_group": "P2_1/m", "property": "band gap", "method": {"name": "HSE06, without phonons or spin–orbit coupling, but for the values that name the coupling", "program": "dft", "known_error": "In our tests on 80 compounds of Cu or Ag, HSE06 missed the measured gap by 0.35 eV on average, and was usually too narrow."}, "notes": ["The change that spin–orbit coupling makes to the gap is from HSE06 made self-consistent with it.", "In our tests on five halides of Tl or Pb, HSE06's gap with the coupling was 0.4 to 1.0 eV narrower than the measured one.", "Coordinates of k are in the reciprocal axes of the conventional cell.", "The remaining notes are on the crystal's structure and ground state.", "r²SCAN binds monovalent Cu in halides too weakly against divalent Cu and the metal, by 0.3 to 0.5 eV for each Cu atom in our tests against measurement. So it makes the real CuCl, CuBr and CuI unstable, and halides with less Cu too stable."], "values": {"band_gap_eV": 3.46, "gap_type": "direct", "valence_top_at": "zone-boundary point k = (0.5, 0, −0.5)", "conduction_bottom_at": "zone-boundary point k = (0.5, 0, −0.5)", "least_direct_gap_eV": 3.46, "band_gap_with_spin_orbit_eV": 3.33, "least_direct_gap_with_spin_orbit_eV": 3.33}, "structure": {"cell": {"a": 9.098, "b": 4.113, "c": 9.268, "beta": 104.55}, "sites": [["Na", "2e", 0.1587, 0.25, 0.1399], ["Tl", "2e", 0.6952, 0.25, 0.2243], ["Cu", "2e", 0.5643, 0.25, 0.58], ["Br", "2e", 0.0506, 0.25, 0.8196], ["Br", "2e", 0.291, 0.25, 0.4694], ["Br", "2e", 0.6095, 0.25, 0.8547]], "relaxed_in": "r²SCAN+rVV10", "starting_structure": "a calculated one from the Alexandria database"}, "ground_state": {"method": "r²SCAN+rVV10", "program": "dft", "energy_above_hull_meV_per_atom": 33, "band_gap_eV": 2.26, "band_gap_with_spin_orbit_eV": 2.15, "magnetic_order": "none"}, "run_times": {"this_property": ["HSE06 single point with band energies, 2 runs (12 atoms): 14 s (12 k-points, bands at 1 k-point) and 21 s (30 k-points, bands at 6 k-points) on 16 vCPUs (Intel Xeon).", "HSE06+SOC single point with band energies (12 atoms, 12 k-points, bands at 1 k-point): 24 s on 16 vCPUs (AMD EPYC).", "Together these used 16 vCPU-minutes."]}}